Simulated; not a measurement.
{"material": "Hf0.5Zr0.5O2 with Zn on 3.12% of the cation sites and compensating vacancies on 1.56% of the O sites, as a (001) film at 0% biaxial strain", "series": ["Hf0.5Zr0.5O2 with 1 X on cation sites and 1 anion vacancy, in a cell of 32 formula units, as a (001) film at 0% strain: the element X changes", "Hf0.5Zr0.5O2 with 1 Zn on cation sites and 1 anion vacancy, in a cell of 32 formula units, as a (001) film: the strain changes"], "method": "Plane-wave PAW DFT in our DFT code, with static nuclei, in a neutral periodic cell of 32 formula units, Zr16Hf15ZnO63. Structures were searched with the learned potential PET-MAD, which also proposed the steps, and relaxed on r²SCAN+rVV10's forces at the k-point (¼, ¼, ¼). Values in r²SCAN, PBEsol and LDA are each relaxed again in that functional, on its own lattice, and HSE06's are single points on the r²SCAN+rVV10 structures. Energies, gaps and charges are taken on four k-points that include Γ, after a search for lower electronic states, which also tries spin in the main method, and in the others if the gap is narrow. A gap is between the last filled and the first empty level there, a defect's included. The smooth cutoff is centred at 570 eV, or 510 eV in HSE06. The film is a bulk cell with no surfaces, whose plane is held at this strain from the same composition's stress-free polar phase (positive is tensile). It can stretch and shear out of that plane. The polar phase's long axis is a, its polar and spacer layers alternate along b, and its polar axis is c. Space groups are those of the pure oxides. The starting state was tested for a plateau by relaxing its atoms further, towards 0.001 eV/Å, and then its cell if they moved, and any fall of over 0.5 meV per formula unit was kept. The reversed states and any minimum on a route weren't tested so. The cations are in one fixed quasi-random arrangement. Coordinations are Hoppe's effective ones, with their weighted bond lengths. The dopants' and vacancies' sites aren't searched again in the reversed state, so it can differ in energy. Uniform reversal is a climbing elastic band on which the rows of anions along c are held in step, as is the ions' net shift along a and b. The atoms are otherwise free. A barrier is its top over the starting state. That top wasn't tested for a second unstable direction, so a lower way may lie beside it. The polarisation is half the charge that a reversal moves along c, by Berry phases. Those phases, and the images' and the reversed state's energies, are at (¼, ¼, ¼). The steepest slope is the field along c at which the band's own path would run downhill throughout. Nothing is relaxed in a field, so it only estimates the intrinsic coercive field. Real films switch by nuclei and moving walls, at lower fields. The free path holds no atoms, and its barrier depends on the cell's size. It was searched with PET-MAD, on which its way between the saddles rests. The other methods have only the saddle that is highest in the main one.", "known_errors": ["The checks against measurements give mean differences, for r²SCAN+rVV10 unless another method is named. Our marks were set beforehand. A value's is in brackets, and changes between compositions or stresses have to be within 50% of their size, with 80% going the right way.", "The polarisation by the tetragonal route, against spontaneous ones inferred from Y-doped HfO2 films: 12% off on 3 values (mark 20%). This met our marks.", "That polarisation, against √3 times the remanent one of (111) HfO2 films with Ce, Y or Zr: 2.1 times as large on 5 values (mark 20%); the changes are 46% off; 2 of 2 go the right way. This missed our marks. A remanent value counts only the part of a film that is polar and switches.", "The steepest slope of a uniform reversal's energy against its polarisation, on the route where it's least, against the coercive fields along c of (111) HfO2 films with Ce, Y or Zr: 7.7 times as large on 5 values (mark 50%). This missed our marks. Films switch by nuclei and moving walls.", "Barriers have no measured values. Other dopants weren't checked, nor the effects of vacancies or strain.", "VASP's r²SCAN+rVV10 differs by 4% on 22 barriers (of 74 meV per formula unit on average).", "In undoped crystals, on 24 barriers (of 106 meV per formula unit on average), the differences from the RPA are 5% for r²SCAN+rVV10, 7% for r²SCAN, 5% for PBEsol, 9% for LDA and 12% for HSE06.", "The free path is searched twice, the second time harder, and the lower sound one is kept. ", "Our DFT code warns that the Berry phases' mesh is coarse, but 2×2×4 k-points changed 15 polarisations by 0.3% at most.", "Another quasi-random arrangement of the dopants changed 48 uniform barriers by 11% on average, and 37 meV per formula unit at most."], "doubts": ["Some of these results are doubtful; see the notes after them."], "starting_state": {"r²SCAN+rVV10": {"a_b_c_A": [5.243, 5.038, 5.076], "volume_per_cation_site_A3": 33.52, "by_element": {"Zn": {"coordination": 5.0, "bond_A": 2.086, "bader_charge_e": 1.37}, "Hf": {"coordination": 6.7, "bond_A": 2.127, "bader_charge_e": 2.73}, "Zr": {"coordination": 6.7, "bond_A": 2.143, "bader_charge_e": 2.69}, "O": {"coordination": 3.4, "bond_A": 2.133, "bader_charge_e": -1.35}}, "mean_anion_shifts_from_fluorite_A": {"tetragonal_along_a": 0.345, "polar_along_c": 0.271, "antipolar_along_c": 0.274}, "mean_stress_in_the_plane_GPa": 0.0}, "gap_eV": {"r²SCAN+rVV10": 3.95, "HSE06": 5.14}}, "uniform_reversal": {"by the tetragonal structure": {"motion": "The threefold oxygens go back through their fluorite sites, and the same layers end polar.", "barrier_meV_per_formula_unit": {"r²SCAN+rVV10": 48.6, "r²SCAN": 46.6, "PBEsol": 46.3, "LDA": 43.7, "HSE06": 45.6}, "polarisation_uC_per_cm2": {"r²SCAN+rVV10": 49.5, "r²SCAN": 47.7, "PBEsol": 50.1, "LDA": 52.0}, "steepest_slope_as_a_field_there_and_back_MV_per_cm": {"r²SCAN+rVV10": [10.9, 10.3], "r²SCAN": [11.3, 10.2], "PBEsol": [10.5, 9.9], "LDA": [10.4, 9.7]}, "reversed_state's_energy_meV_per_formula_unit": {"r²SCAN+rVV10": 10.1, "r²SCAN": 10.3, "PBEsol": 9.1, "LDA": 9.1}, "r²SCAN+rVV10": {"tetragonal_minimum": "yes", "anions'_mean_travel_against_the_cations_A": 0.536, "effective_charge_of_an_anion_over_that_travel_e": -1.96, "images": {"charge_switched_uC_per_cm2": [0.0, 6.0, 12.4, 20.2, 30.4, 36.2, 44.8, 57.6, 69.7, 77.9, 85.5, 92.4, 98.9], "energy_meV_per_formula_unit": [0.0, 6.0, 19.9, 35.2, 42.3, 40.9, 38.7, 43.8, 48.5, 44.4, 32.0, 17.3, 10.1], "largest_force_left_eV_per_A": 0.04}}, "top": {"r²SCAN+rVV10": {"a_b_c_A": [5.243, 5.038, 5.081], "angles_deg": [90.1, 90.5, 90.0], "volume_per_cation_site_A3": 33.55, "by_element": {"Zn": {"coordination": 4.2, "bond_A": 2.025, "bader_charge_e": 1.37}, "Hf": {"coordination": 6.3, "bond_A": 2.117, "bader_charge_e": 2.73}, "Zr": {"coordination": 6.3, "bond_A": 2.136, "bader_charge_e": 2.69}, "O": {"coordination": 3.2, "bond_A": 2.125, "bader_charge_e": -1.36}}, "mean_anion_shifts_from_fluorite_A": {"tetragonal_along_a": 0.3, "polar_along_c": -0.101, "antipolar_along_c": -0.095}, "mean_stress_in_the_plane_GPa": -0.6}, "gap_eV": {"r²SCAN+rVV10": 4.36, "HSE06": 5.51}}}, "with the layers changing roles": {"motion": "The spacer layers turn polar as the polar ones turn into spacers. Halfway is the Pbcn structure, or the tetragonal one where the antipolar shift vanishes.", "barrier_meV_per_formula_unit": {"r²SCAN+rVV10": 54.0, "LDA": 51.1, "HSE06": 49.2}, "polarisation_uC_per_cm2": {"r²SCAN+rVV10": 50.6, "r²SCAN": 48.3, "PBEsol": 50.7, "LDA": 52.8}, "steepest_slope_as_a_field_there_and_back_MV_per_cm": {"r²SCAN+rVV10": [11.6, 9.6], "LDA": [11.0, 9.2]}, "reversed_state's_energy_meV_per_formula_unit": {"r²SCAN+rVV10": 16.9, "r²SCAN": 16.6, "PBEsol": 17.6, "LDA": 19.4}, "no_field": "In r²SCAN and PBEsol the band takes another way, or is too irregular for one.", "antipolar_shift_near_halfway_A": {"r²SCAN+rVV10": 0.01, "r²SCAN": 0.02, "PBEsol": 0.01, "LDA": 0.01}, "r²SCAN+rVV10": {"anions'_mean_travel_against_the_cations_A": 0.547, "effective_charge_of_an_anion_over_that_travel_e": -1.96, "images": {"charge_switched_uC_per_cm2": [0.0, 9.3, 19.9, 33.4, 39.7, 45.1, 51.1, 55.9, 63.0, 70.8, 82.4, 92.3, 101.2], "energy_meV_per_formula_unit": [0.0, 13.0, 37.1, 48.6, 47.5, 45.9, 45.8, 47.7, 51.4, 53.9, 45.7, 26.8, 16.9], "largest_force_left_eV_per_A": 0.04}}, "top": {"r²SCAN+rVV10": {"a_b_c_A": [5.243, 5.038, 5.088], "angles_deg": [90.1, 87.8, 90.0], "volume_per_cation_site_A3": 33.58, "by_element": {"Zn": {"coordination": 4.5, "bond_A": 2.049, "bader_charge_e": 1.38}, "Hf": {"coordination": 6.2, "bond_A": 2.113, "bader_charge_e": 2.73}, "Zr": {"coordination": 6.3, "bond_A": 2.134, "bader_charge_e": 2.69}, "O": {"coordination": 3.2, "bond_A": 2.123, "bader_charge_e": -1.35}}, "mean_anion_shifts_from_fluorite_A": {"tetragonal_along_a": 0.306, "polar_along_c": -0.106, "antipolar_along_c": 0.106}, "mean_stress_in_the_plane_GPa": -1.4}, "gap_eV": {"r²SCAN+rVV10": 4.28, "HSE06": 5.46}}}, "across the cation planes": {"motion": "The threefold oxygens go on through a plane of cations, by the Pbcm structure. That moves charge the opposite way to the other two routes.", "barrier_meV_per_formula_unit": {"r²SCAN+rVV10": 143.5, "r²SCAN": 155.4, "PBEsol": 145.7, "LDA": 143.2, "HSE06": 172.0}, "polarisation_uC_per_cm2": {"r²SCAN+rVV10": 66.5, "r²SCAN": 67.8, "PBEsol": 66.3, "LDA": 66.3}, "steepest_slope_as_a_field_there_and_back_MV_per_cm": {"r²SCAN+rVV10": [15.6, 15.6], "r²SCAN": [16.3, 16.3], "PBEsol": [15.9, 15.9], "LDA": [16.3, 16.3]}, "reversed_state's_energy_meV_per_formula_unit": {"r²SCAN+rVV10": 0.8, "r²SCAN": 0.8, "PBEsol": 0.6, "LDA": 0.5}, "r²SCAN+rVV10": {"anions'_mean_travel_against_the_cations_A": 0.705, "effective_charge_of_an_anion_over_that_travel_e": -2.01, "images": {"charge_switched_uC_per_cm2": [0.0, 8.3, 18.8, 32.4, 48.7, 66.7, 84.5, 100.7, 114.2, 124.7, 133.1], "energy_meV_per_formula_unit": [0.0, 8.8, 34.9, 78.5, 123.6, 143.3, 124.0, 79.8, 36.2, 9.7, 0.8], "largest_force_left_eV_per_A": 0.08}}, "top": {"r²SCAN+rVV10": {"a_b_c_A": [5.243, 5.038, 4.969], "volume_per_cation_site_A3": 32.81, "by_element": {"Zn": {"coordination": 4.9, "bond_A": 2.038, "bader_charge_e": 1.36}, "Hf": {"coordination": 6.2, "bond_A": 2.116, "bader_charge_e": 2.72}, "Zr": {"coordination": 6.0, "bond_A": 2.123, "bader_charge_e": 2.67}, "O": {"coordination": 3.1, "bond_A": 2.106, "bader_charge_e": -1.35}}, "mean_anion_shifts_from_fluorite_A": {"tetragonal_along_a": 0.352, "polar_along_c": 0.611, "antipolar_along_c": 0.611}, "mean_stress_in_the_plane_GPa": 0.6}, "gap_eV": {"r²SCAN+rVV10": 3.75, "HSE06": 4.91}}}}, "easiest_uniform_route": {"r²SCAN+rVV10": "by the tetragonal structure", "LDA": "by the tetragonal structure", "HSE06": "by the tetragonal structure"}, "lowest_free_path_found": {"search": "PET-MAD relaxed 14 paths, towards 3 reversed states. The one that was kept, by its r²SCAN+rVV10 top, began as the route across the cation planes, taken by single rows of oxygen. It has 7 high summits in PET-MAD, of which r²SCAN+rVV10 refined 1.", "barrier_meV_per_formula_unit": {"r²SCAN+rVV10": 34.6, "r²SCAN": 35.2, "PBEsol": 32.1, "LDA": 34.6, "HSE06": 36.8}, "PET-MAD": {"deepest_well_on_the_way_under_both_polar_states_meV_per_formula_unit": 42}, "r²SCAN+rVV10": {"barrier_eV_per_cell": 1.11, "barrier_over_the_lowest_uniform_one": 0.71, "rows_of_oxygen_at_the_top": {"under a fifth of the way": 0, "on their way": 3, "over four fifths of the way": 5}}, "top": {"r²SCAN+rVV10": {"a_b_c_A": [5.243, 5.038, 5.083], "angles_deg": [92.8, 89.9, 90.0], "volume_per_cation_site_A3": 33.53, "by_element": {"Zn": {"coordination": 5.9, "bond_A": 2.134, "bader_charge_e": 1.38}, "Hf": {"coordination": 6.6, "bond_A": 2.127, "bader_charge_e": 2.73}, "Zr": {"coordination": 6.6, "bond_A": 2.139, "bader_charge_e": 2.68}, "O": {"coordination": 3.4, "bond_A": 2.13, "bader_charge_e": -1.35}}, "mean_anion_shifts_from_fluorite_A": {"tetragonal_along_a": 0.288, "polar_along_c": 0.86, "antipolar_along_c": 0.857}, "mean_stress_in_the_plane_GPa": 0.4}, "gap_eV": {"r²SCAN+rVV10": 4.28, "HSE06": 5.45}}}, "changes": {"from": "Hf0.5Zr0.5O2 with Zn on 3.12% of the cation sites and compensating vacancies on 1.56% of the O sites, stress-free", "the barrier to uniform reversal by the tetragonal structure, in meV per formula unit": {"r²SCAN+rVV10": 1.9, "r²SCAN": 0.7, "PBEsol": 1.9, "LDA": 3.2, "HSE06": 1.6, "methods_agree_on_the_sign": "too close to tell"}, "the barrier to uniform reversal with the layers changing roles, in meV per formula unit": "Not compared, as the two cases' bands pass by different structures halfway.", "the barrier to uniform reversal across the cation planes, in meV per formula unit": {"r²SCAN+rVV10": 2.2, "r²SCAN": 2.4, "PBEsol": 2.0, "LDA": 2.1, "HSE06": 1.7, "methods_agree_on_the_sign": "too close to tell"}, "the barrier on the lowest free path found, in meV per formula unit": {"r²SCAN+rVV10": -4.8, "r²SCAN": -3.9, "PBEsol": -4.6, "LDA": 1.6, "HSE06": -0.4, "methods_agree_on_the_sign": "too close to tell", "note": "The two paths lead to different reversed states, by different routes, which the methods can rank differently."}, "the polarisation that reverses by the tetragonal structure, in μC/cm²": {"r²SCAN+rVV10": 0.2, "r²SCAN": 0.0, "PBEsol": 0.0, "LDA": 0.0, "methods_agree_on_the_sign": "too close to tell"}, "the polarisation that reverses across the cation planes, in μC/cm²": {"r²SCAN+rVV10": -0.1, "r²SCAN": 0.0, "PBEsol": 0.0, "LDA": 0.0, "methods_agree_on_the_sign": "too close to tell"}}, "r²SCAN+rVV10_structure_at_the_top_by_the_tetragonal_structure": {"cell_A": [[10.486, 0.0, 0.0], [0.0, 10.076, 0.0], [-0.093, -0.023, 10.162]], "fractional_positions": {"Zn": "0.0075 0.0193 0.0396", "Hf": "0.9899 0.0039 0.5264; 0.0080 0.2372 0.7804; 0.9901 0.4939 0.5143; 0.0090 0.7581 0.2634; 0.2335 0.2465 0.5292; 0.2414 0.7501 0.5241; 0.5031 0.2520 0.2779; 0.5084 0.2548 0.7777; 0.4905 0.5089 0.0335; 0.4872 0.5049 0.5233; 0.5062 0.7488 0.2819; 0.7409 0.0115 0.7628; 0.7488 0.2370 0.0217; 0.7472 0.2455 0.5141; 0.7406 0.7414 0.0330", "Zr": "0.0069 0.2427 0.2677; 0.9884 0.5076 0.0254; 0.0170 0.7320 0.7604; 0.2564 0.0045 0.2727; 0.2583 0.0057 0.7806; 0.2454 0.2495 0.0237; 0.2493 0.5067 0.2758; 0.2617 0.5047 0.7798; 0.2415 0.7535 0.0244; 0.4961 0.0068 0.0284; 0.4877 0.0122 0.5265; 0.5145 0.7482 0.7774; 0.7550 0.9941 0.2655; 0.7509 0.4951 0.2725; 0.7553 0.4995 0.7698; 0.7526 0.7483 0.5248", "O": "0.1545 0.1343 0.1588; 0.0989 0.1155 0.4016; 0.1401 0.1104 0.6506; 0.1075 0.1111 0.9036; 0.0878 0.3688 0.1256; 0.1548 0.3658 0.3813; 0.0759 0.3487 0.6214; 0.1670 0.3503 0.8646; 0.1413 0.6265 0.1466; 0.0955 0.6197 0.3953; 0.1483 0.6151 0.6475; 0.1103 0.6068 0.8960; 0.0955 0.8727 0.1258; 0.1641 0.8591 0.3710; 0.0874 0.8532 0.6143; 0.1565 0.8536 0.8657; 0.3999 0.1400 0.1458; 0.3487 0.1404 0.3972; 0.3909 0.1438 0.6482; 0.3584 0.1370 0.8976; 0.3358 0.3979 0.1272; 0.4066 0.3949 0.3757; 0.3304 0.3954 0.6231; 0.4144 0.3933 0.8833; 0.3934 0.6426 0.1475; 0.3490 0.6384 0.3944; 0.4001 0.6415 0.6447; 0.3591 0.6390 0.8968; 0.3421 0.8962 0.1244; 0.4127 0.8941 0.3787; 0.3358 0.8955 0.6253; 0.4165 0.8921 0.8783; 0.6469 0.1179 0.1448; 0.6000 0.1209 0.3954; 0.6399 0.1374 0.6446; 0.6035 0.1176 0.8937; 0.5889 0.3664 0.1358; 0.6501 0.3674 0.3889; 0.5847 0.3872 0.6468; 0.6675 0.3579 0.8817; 0.6387 0.6191 0.1566; 0.5982 0.6240 0.4081; 0.6541 0.6378 0.6586; 0.6074 0.6175 0.9064; 0.5942 0.8657 0.1378; 0.6614 0.8636 0.3858; 0.5955 0.8863 0.6433; 0.6797 0.8665 0.8878; 0.8932 0.1327 0.1457; 0.8501 0.1202 0.3970; 0.8890 0.1310 0.6439; 0.8537 0.1218 0.8894; 0.8362 0.3871 0.1231; 0.9007 0.3733 0.3776; 0.8298 0.3892 0.6211; 0.9154 0.3908 0.8727; 0.8904 0.6280 0.1544; 0.8441 0.6173 0.4045; 0.9018 0.6203 0.6453; 0.8627 0.6532 0.8969; 0.8474 0.8759 0.1320; 0.9076 0.8745 0.3911; 0.8524 0.8769 0.6610"}}, "notes_on_the_results": {"doubts": ["In r²SCAN the band with the layers changing roles settled on another way than in r²SCAN+rVV10, so its top (48.7 meV per formula unit) isn't counted as this route's barrier.", "In PBEsol the band with the layers changing roles settled on another way than in r²SCAN+rVV10, so its top (46.8 meV per formula unit) isn't counted as this route's barrier.", "In PET-MAD the free path passes through a structure 42 meV per formula unit below both polar states. The barrier that is given counts from the start, and the climb out of that structure is larger."]}, "run_times": ["tighter r²SCAN+rVV10 relaxations of the phases in our DFT code, 6 runs (95 atoms): 58 to 311 s each on 8 vCPUs (AMD EPYC 9755, Intel Xeon).", "one route's r²SCAN+rVV10 relaxations and elastic bands in our DFT code, with starts and steps from PET-MAD, 3 runs (95 atoms): 940 to 1,175 s each on 8 vCPUs (AMD EPYC 9755).", "a search for paths with PET-MAD, and its r²SCAN+rVV10 saddles in our DFT code, 2 runs (95 atoms): 1,288 to 1,622 s each on 16 vCPUs (AMD EPYC 9755, Intel Xeon 6975P-C).", "r²SCAN+rVV10 single points in our DFT code, with a search for lower electronic states and Bader charges (95 atoms): 1,716 s on 8 vCPUs (AMD EPYC 9755).", "the phases, bands and saddle relaxed again in r²SCAN, in our DFT code, with steps from PET-MAD (95 atoms): 5,205 s on 8 vCPUs (AMD EPYC 9755).", "tighter r²SCAN relaxations of the phases in our DFT code (95 atoms): 579 s on 8 vCPUs (AMD EPYC 9755).", "r²SCAN single points in our DFT code, with a search for lower electronic states (95 atoms): 1,038 s on 8 vCPUs (AMD EPYC 9755).", "the phases, bands and saddle relaxed again in PBEsol, in our DFT code, with steps from PET-MAD (95 atoms): 2,526 s on 8 vCPUs (AMD EPYC 9755).", "tighter PBEsol relaxations of the phases in our DFT code (95 atoms): 281 s on 8 vCPUs (AMD EPYC 9755).", "PBEsol single points in our DFT code, with a search for lower electronic states (95 atoms): 260 s on 8 vCPUs (AMD EPYC 9755).", "the phases, bands and saddle relaxed again in LDA, in our DFT code, with steps from PET-MAD (95 atoms): 1,820 s on 8 vCPUs (AMD EPYC 9755).", "tighter LDA relaxations of the phases in our DFT code (95 atoms): 228 s on 8 vCPUs (AMD EPYC 9755).", "LDA single points in our DFT code, with a search for lower electronic states (95 atoms): 250 s on 8 vCPUs (AMD EPYC 9755).", "HSE06 single points in our DFT code, with a search for lower electronic states (95 atoms): 74 s on one H100.", "r²SCAN+rVV10 single points in our DFT code, with a search for lower electronic states and Berry phases (95 atoms): 2,269 s on 8 vCPUs (AMD EPYC 9755).", "r²SCAN single points in our DFT code, with a search for lower electronic states and Berry phases (95 atoms): 4,799 s on 8 vCPUs (AMD EPYC 9755).", "PBEsol single points in our DFT code, with a search for lower electronic states and Berry phases (95 atoms): 812 s on 8 vCPUs (AMD EPYC 9755).", "LDA single points in our DFT code, with a search for lower electronic states and Berry phases (95 atoms): 586 s on 8 vCPUs (AMD EPYC 9755)."]}